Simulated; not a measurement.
{"formula": "ScMn2BC", "space_group": "Cmcm", "property": "magnetic ground state among collinear orders", "method": {"name": "r²SCAN", "program": "dft", "known_error": "On metals of V to Ni other than oxides and halides in our tests, it told rightly whether a magnet has a net moment or is an antiferromagnet in 82 of 96, made strong magnets' net moments 14% too large on average, and gave moments to 13 of 22 that have no magnetic order. Its competing phases and elements may have used any of our builds. Put on one zero, their energies agreed within 0.13 meV per atom in nine of ten, but about one magnetic run in fifty ended in another state."}, "notes": ["The moments are spins alone, and a site's is that within a sphere whose radius is about 0.4 of its atom's shortest bond.", "Plain r²SCAN's moments in the antiferromagnetic metals that we tested were about right where the measured ones are large, but 1 to 2 μB too high where those are about 2 μB or less. Plain r²SCAN also gives moments, small or large, to many metals that have no magnetic order."], "caution": "Some of these results are doubtful; see the notes after them.", "values": {"magnetic_order": "antiferromagnetic", "kind_of_order_is_decided_in_this_method": false, "net_moment_μB_per_formula_unit": 0.0, "site_moments_μB": {"Sc": [0.03, -0.03], "Mn": [1.55, -1.55], "B": [0.09, -0.09]}, "list_of_orders": [{"order": "the ground state's order (spins opposed in all of the Mn–Mn pairs at 2.40 Å, none at 2.43 Å and all at 3.62 Å)", "energy_meV_per_magnetic_atom": -60}, {"order": "spins opposed in all of the Mn–Mn pairs at 2.40 Å, none at 2.43 Å and none at 3.62 Å", "energy_meV_per_magnetic_atom": -55}, {"order": "spins opposed in half of the Mn–Mn pairs at 2.40 Å, half at 2.43 Å and half at 3.62 Å", "energy_meV_per_magnetic_atom": -36}, {"order": "spins opposed in all of the Mn–Mn pairs at 2.40 Å, all at 2.43 Å and all at 3.62 Å", "energy_meV_per_magnetic_atom": -17.5}, {"order": "parallel spins", "energy_meV_per_magnetic_atom": 0}]}, "structure": {"cell": {"a": 3.287, "b": 10.073, "c": 6.575}, "sites": [["Sc", "4c", 0, 0.4586, 0.25], ["Mn", "8f", 0, 0.1764, 0.0627], ["B", "4c", 0, 0.7373, 0.25], ["C", "4a", 0, 0, 0]], "relaxed_in": "r²SCAN", "starting_structure": "a calculated one from the Alexandria database"}, "ground_state": {"method": "r²SCAN", "program": "dft", "energy_above_hull_meV_per_atom": 43}, "notes_on_the_results": {"notes": ["By their coarse meshes of k-points, the list's energies can be several meV off.", "The magnetic order is undecided, since the lowest states are too close to rank with confidence. One of them has a net moment of 0.8 μB per formula unit, and the values are for another. Spins are opposed in all of the Mn–Mn pairs at 2.36 Å and in none at 2.46 Å. The spins form alternating (010) layers, 1.5 to 3.6 Å apart.", "This is the lowest state found from 19 collinear starts. The list's distances and energies, per Mn, are from rougher runs with fewer k-points, on the structure relaxed from parallel spins. With the two compared states relaxed and with the full k-points, this state lies 67 meV per Mn below parallel spins. The list leaves out further states, from −2.9 up."]}}